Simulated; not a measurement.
{"material": "amorphous SiO₂/largely crystalline HfO₂ with an oxide layer of 75% Ba and 25% Yb", "family": "dipole layers between amorphous silica and largely crystalline hafnia", "design": {"dopant": "Yb", "codopant": "Ba", "share": 75}, "added_cations_1e14_per_cm2": {"Ba": 5.44, "Yb": 1.81}, "method": "Learned potentials made this structure. NEP89 quenched the two films, and PET-MAD relaxed them, and then, with every mass set to 25 u, melted the middle of the stack at 5000 K, held it at 3200 K for 4.5 ps, cooled it to 1400 K in 9 ps and then to 100 K, and relaxed it. r²SCAN in VASP at 420 eV (PAW, Γ point, dipole correction) then relaxed it for up to 12 steps, towards 0.12 eV/Å. Atoms tagged 0 stayed where the potentials put them, and those tagged 2 moved as one body. A threshold shift is the vacuum step of a blank, which is the same stack with a layer of HfO₂, less this stack's. The learned potential is poor for open 4f shells, so it melted Lu in place of Yb, and only the DFT relaxation tells the two apart. There Yb is trivalent, with its 4f electrons held in the core, so their levels are left out of the gap. Our DFT code has no PAW file of Eu, Gd or Yb with 4f in the core, so VASP calculated these cells. The undoped ones are our DFT code's.", "check_against_measurements": "This method missed its check: for six elements, differences between mean shifts were 0.32 V off, where 0.25 was allowed and predicting no change gives 0.44. That supports a large change's direction, and not its size. The other quantities are unchecked. No measured shift was compared for Ba. No measured shift was compared for Yb.", "limits": "There is no silicon channel, gate metal or fixed charge, and the layer was put at the interface by hand. The potentials have no explicit long-range electrostatics. PET-MAD's energies favour large dipoles more than r²SCAN's do, so it probably exaggerates differences between layers. The slab's free faces can set its gap. The melt's height is fixed by an assumed volume for each oxide, which the added thickness mostly repeats.", "note": "This is one small glass. Its step scatters from glass to glass by 0.6 to 1.2 V, depending on the layer, so only the mean of many is a prediction. A state's shares are of its weight inside VASP's PAW spheres, and another division would give other shares.", "zero_of_the_shifts": "The blank only adds HfO₂ to HfO₂, which should shift nothing, yet its vacuum step lies 0.26 ± 0.05 V from that of the stack with no layer, for an unknown cause. So the zero of these shifts is unsure by about that much, and those from the blank were mostly more negative than the measured ones.", "threshold_shift_of_all_cells_V": {"mean": -1.179, "standard_error": 0.086, "cells": 127, "mean_from_the_stack_with_no_layer": -0.911}, "r2SCAN": {"vacuum_step_hafnia_less_silica_eV": 0.463, "slab_gap_eV": 3.669, "highest_filled_state_shares": {"O": 0.95, "Si": 0.0, "Hf": 0.05, "Ba": 0.0, "Yb": 0.0}, "lowest_empty_state_shares": {"O": 0.52, "Si": 0.35, "Hf": 0.01, "Ba": 0.01, "Yb": 0.11}, "threshold_shift_V": -2.09, "largest_force_left_eV_per_angstrom": 0.109, "dopants": {"Ba": {"effective_coordination_number": 6.51, "oxygen_bond_angstrom": 2.73, "share_of_its_oxygens_on_Si": 0.53, "share_of_its_oxygens_on_Hf": 0.56}, "Yb": {"effective_coordination_number": 5.04, "oxygen_bond_angstrom": 2.226, "share_of_its_oxygens_on_Si": 0.83, "share_of_its_oxygens_on_Hf": 0.17}}, "Si_O_Si_bridges": 42, "oxygens_on_one_Si": 12, "O_O_bonds": 0}, "structure_from_the_learned_potentials": {"cell_angstrom": [10.5, 10.5, 30.0], "elements": "O O O Si O Si Si Si O O O O O O Si O Si Si O O O O O O Si O Si O O Si Si Si O Si O O O Si Si O O O O O O O O Si O O O Si O Si O O O O O O Si O Si O Si O Si O Si O Si O O O O O O O Hf O O O O O O Hf Hf Hf O Hf O Hf O O Hf O O O O O O O O O O Hf O O Hf O O O O Hf O Hf Hf O O O O Hf O Hf O O Hf O O O Hf Hf O O Hf Hf Hf Hf O Hf Hf O O Hf O Ba Ba Ba O Yb O O O O O O Yb Ba Ba Ba O", "tags": "10100011111111100111100011000101010111110011101110101110000000100111000011211211212212221111122212121121122211221111222221211221111121222221222111111111111111111", "positions_angstrom": [[8.4, 9.645, 12.553], [4.009, 0.845, 6.027], [0.681, 1.416, 11.935], [4.506, 9.771, 6.142], [3.148, 3.468, 6.494], [2.521, 4.906, 7.091], [3.333, 4.925, 10.031], [8.39, 3.059, 9.262], [2.654, 2.184, 14.258], [9.494, 5.463, 11.218], [6.473, 2.429, 14.078], [2.716, 8.468, 12.641], [1.828, 4.502, 10.66], [0.103, 8.457, 12.539], [7.299, 1.142, 13.558], [4.399, 2.02, 8.387], [7.486, 9.611, 6.333], [5.368, 2.717, 9.485], [9.646, 0.133, 17.038], [2.056, 4.188, 15.988], [9.172, 8.402, 10.311], [7.993, 0.663, 6.192], [10.472, 0.589, 6.576], [8.596, 8.468, 5.919], [5.323, 0.415, 11.228], [6.89, 5.866, 10.681], [9.773, 7.464, 6.475], [3.448, 8.718, 5.431], [9.188, 4.302, 8.604], [2.082, 2.592, 15.724], [3.411, 1.947, 7.089], [7.964, 5.669, 11.875], [0.634, 7.739, 5.585], [9.898, 2.356, 12.02], [2.069, 1.305, 7.748], [5.696, 7.775, 12.009], [1.306, 6.26, 12.326], [9.112, 8.416, 11.914], [0.518, 5.034, 11.637], [6.782, 3.382, 8.999], [2.666, 6.396, 6.383], [0.243, 10.16, 8.972], [6.161, 0.23, 12.654], [4.206, 3.578, 10.286], [0.228, 3.744, 12.569], [9.349, 5.873, 6.402], [5.644, 9.795, 10.105], [1.484, 7.872, 11.898], [1.244, 7.983, 10.262], [8.902, 1.745, 8.47], [5.98, 1.746, 10.603], [9.834, 4.478, 7.116], [4.102, 6.133, 10.775], [5.927, 3.94, 13.724], [8.949, 2.826, 10.765], [1.863, 9.152, 7.271], [10.144, 7.732, 8.052], [6.03, 9.548, 5.56], [9.42, 3.087, 6.31], [0.948, 4.583, 7.264], [9.185, 1.55, 6.87], [3.348, 5.159, 8.448], [5.596, 6.894, 10.667], [7.209, 9.273, 7.896], [2.166, 7.961, 6.156], [4.559, 3.823, 12.851], [10.493, 8.588, 9.374], [7.273, 4.654, 12.921], [1.078, 0.036, 7.632], [4.611, 9.432, 7.74], [5.838, 8.989, 8.694], [5.655, 7.423, 9.082], [2.872, 8.014, 20.396], [0.228, 2.235, 18.6], [1.736, 4.297, 24.517], [5.655, 2.279, 18.54], [8.371, 8.61, 19.418], [4.175, 0.788, 24.567], [9.156, 8.827, 17.61], [5.9, 6.714, 18.162], [1.772, 2.551, 22.56], [3.52, 5.574, 19.784], [1.735, 0.797, 24.513], [6.988, 7.792, 24.518], [0.44, 0.712, 20.938], [5.613, 4.292, 23.044], [0.365, 4.294, 23.042], [8.281, 6.04, 24.142], [5.225, 8.128, 15.007], [6.641, 2.54, 20.365], [1.191, 6.159, 18.417], [1.501, 9.492, 20.435], [0.382, 4.363, 20.835], [4.178, 4.29, 24.568], [5.613, 0.79, 23.045], [9.426, 0.793, 24.569], [2.059, 6.812, 15.703], [1.774, 9.542, 22.559], [8.321, 3.449, 19.628], [9.429, 4.292, 24.567], [5.908, 4.254, 20.92], [0.44, 7.718, 20.909], [9.744, 2.545, 22.752], [1.823, 9.831, 16.163], [5.765, 9.562, 18.865], [8.279, 9.54, 24.143], [9.749, 9.545, 22.754], [4.496, 2.54, 22.754], [7.079, 9.756, 20.457], [2.669, 0.232, 19.107], [7.023, 6.043, 22.558], [9.747, 6.043, 22.748], [10.324, 7.536, 16.656], [1.878, 8.126, 17.14], [5.945, 7.887, 20.933], [1.662, 6.064, 20.392], [8.278, 2.542, 24.144], [4.498, 9.539, 22.751], [7.024, 9.537, 22.56], [6.988, 4.294, 24.514], [1.737, 7.791, 24.511], [0.588, 5.543, 16.608], [1.774, 6.039, 22.555], [5.709, 8.424, 16.939], [7.618, 8.479, 16.396], [4.498, 6.04, 22.751], [0.362, 0.796, 23.044], [5.64, 0.77, 20.874], [2.926, 1.884, 16.985], [3.746, 8.023, 17.819], [4.526, 0.625, 18.356], [9.946, 2.454, 20.338], [9.429, 7.79, 24.564], [8.224, 0.991, 20.332], [0.365, 7.791, 23.039], [5.616, 7.79, 23.044], [3.029, 6.039, 24.14], [3.028, 2.542, 24.143], [4.178, 7.789, 24.568], [4.571, 7.26, 19.611], [3.029, 9.539, 24.142], [7.021, 2.541, 22.561], [6.985, 0.791, 24.514], [1.109, 0.723, 17.624], [9.447, 4.646, 16.529], [4.498, 4.462, 17.439], [8.052, 5.998, 20.221], [3.737, 6.284, 13.835], [5.623, 4.73, 15.079], [2.805, 2.508, 12.205], [0.629, 1.897, 15.897], [0.675, 9.248, 18.559], [8.277, 7.136, 12.616], [3.818, 0.749, 11.687], [7.552, 0.126, 14.748], [8.753, 1.791, 13.063], [6.833, 8.659, 13.721], [8.418, 2.496, 16.882], [3.725, 10.246, 14.359], [10.322, 10.388, 14.371], [4.938, 10.349, 16.632]]}, "structure_after_r2SCAN": {"cell_angstrom": [10.5, 10.5, 30.0], "elements": "O O O Si O Si Si Si O O O O O O Si O Si Si O O O O O O Si O Si O O Si Si Si O Si O O O Si Si O O O O O O O O Si O O O Si O Si O O O O O O Si O Si O Si O Si O Si O Si O O O O O O O Hf O O O O O O Hf Hf Hf O Hf O Hf O O Hf O O O O O O O O O O Hf O O Hf O O O O Hf O Hf Hf O O O O Hf O Hf O O Hf O O O Hf Hf O O Hf Hf Hf Hf O Hf Hf O O Hf O Ba Ba Ba O Yb O O O O O O Yb Ba Ba Ba O", "tags": "10100011111111100111100011000101010111110011101110101110000000100111000011211211212212221111122212121121122211221111222221211221111121222221222111111111111111111", "positions_angstrom": [[8.376, 9.614, 12.581], [4.009, 0.845, 6.027], [0.714, 1.447, 11.87], [4.506, 9.771, 6.142], [3.148, 3.468, 6.494], [2.521, 4.906, 7.091], [3.353, 4.928, 10.032], [8.386, 3.062, 9.259], [2.694, 2.134, 14.194], [9.513, 5.458, 11.158], [6.533, 2.43, 14.056], [2.723, 8.456, 12.566], [1.848, 4.499, 10.648], [0.097, 8.457, 12.481], [7.323, 1.121, 13.526], [4.399, 2.02, 8.387], [7.486, 9.611, 6.333], [5.382, 2.716, 9.476], [9.624, 0.066, 16.842], [2.108, 4.139, 15.925], [9.141, 8.427, 10.296], [7.993, 0.663, 6.192], [10.472, 0.589, 6.576], [8.596, 8.468, 5.919], [5.356, 0.411, 11.221], [6.919, 5.864, 10.636], [9.773, 7.464, 6.475], [3.448, 8.718, 5.431], [9.188, 4.302, 8.604], [2.122, 2.545, 15.66], [3.411, 1.947, 7.089], [7.988, 5.656, 11.836], [0.634, 7.739, 5.585], [9.913, 2.363, 11.992], [2.069, 1.305, 7.748], [5.748, 7.746, 12.026], [1.303, 6.251, 12.302], [9.084, 8.406, 11.902], [0.521, 5.027, 11.612], [6.786, 3.381, 8.971], [2.666, 6.396, 6.383], [0.243, 10.16, 8.972], [6.178, 0.248, 12.638], [4.225, 3.58, 10.264], [0.207, 3.755, 12.559], [9.349, 5.873, 6.402], [5.675, 9.798, 10.094], [1.476, 7.852, 11.86], [1.228, 7.951, 10.222], [8.902, 1.745, 8.47], [6.009, 1.742, 10.578], [9.834, 4.478, 7.116], [4.125, 6.126, 10.773], [5.967, 3.923, 13.68], [8.95, 2.837, 10.752], [1.863, 9.152, 7.271], [10.144, 7.732, 8.052], [6.03, 9.548, 5.56], [9.42, 3.087, 6.31], [0.948, 4.583, 7.264], [9.185, 1.55, 6.87], [3.348, 5.159, 8.448], [5.625, 6.895, 10.678], [7.209, 9.273, 7.896], [2.166, 7.961, 6.156], [4.602, 3.769, 12.8], [10.472, 8.59, 9.376], [7.301, 4.616, 12.856], [1.078, 0.036, 7.632], [4.611, 9.432, 7.74], [5.838, 8.989, 8.694], [5.655, 7.423, 9.082], [2.782, 7.963, 20.178], [0.165, 2.153, 18.451], [1.688, 4.244, 24.33], [5.635, 2.209, 18.386], [8.224, 8.586, 19.158], [4.127, 0.735, 24.38], [9.112, 8.775, 17.412], [5.875, 6.671, 18.074], [1.723, 2.497, 22.374], [3.455, 5.528, 19.641], [1.687, 0.744, 24.327], [6.939, 7.738, 24.331], [0.372, 0.653, 20.759], [5.564, 4.238, 22.857], [0.316, 4.241, 22.855], [8.232, 5.987, 23.955], [5.182, 8.099, 14.948], [6.607, 2.487, 20.201], [1.139, 6.091, 18.243], [1.409, 9.429, 20.278], [0.335, 4.302, 20.658], [4.129, 4.237, 24.381], [5.564, 0.736, 22.858], [9.377, 0.74, 24.383], [1.976, 6.781, 15.53], [1.725, 9.489, 22.373], [8.279, 3.393, 19.468], [9.38, 4.239, 24.38], [5.853, 4.194, 20.724], [0.367, 7.661, 20.729], [9.696, 2.492, 22.565], [1.816, 9.768, 16.059], [5.593, 9.472, 18.764], [8.231, 9.487, 23.956], [9.701, 9.492, 22.567], [4.448, 2.487, 22.567], [6.98, 9.706, 20.288], [2.594, 0.131, 18.958], [6.974, 5.989, 22.371], [9.699, 5.989, 22.561], [10.255, 7.458, 16.505], [1.815, 8.049, 17.013], [5.89, 7.834, 20.773], [1.595, 6.007, 20.22], [8.23, 2.489, 23.958], [4.449, 9.486, 22.565], [6.975, 9.483, 22.374], [6.939, 4.241, 24.327], [1.689, 7.738, 24.324], [0.576, 5.482, 16.413], [1.725, 5.986, 22.368], [5.646, 8.371, 16.882], [7.551, 8.403, 16.162], [4.449, 5.987, 22.564], [0.313, 0.742, 22.857], [5.582, 0.722, 20.697], [2.94, 1.814, 16.923], [3.698, 7.876, 17.622], [4.448, 0.603, 18.22], [9.895, 2.402, 20.182], [9.381, 7.737, 24.377], [8.153, 0.921, 20.153], [0.316, 7.738, 22.852], [5.567, 7.736, 22.858], [2.98, 5.986, 23.953], [2.979, 2.488, 23.956], [4.129, 7.736, 24.381], [4.492, 7.215, 19.481], [2.98, 9.485, 23.955], [6.973, 2.487, 22.374], [6.936, 0.738, 24.327], [1.061, 0.646, 17.504], [9.472, 4.557, 16.17], [4.5, 4.41, 17.393], [7.986, 5.971, 20.06], [3.765, 6.264, 13.786], [5.646, 4.743, 15.012], [2.86, 2.497, 12.164], [0.665, 1.856, 15.807], [0.579, 9.176, 18.394], [8.321, 7.097, 12.605], [3.836, 0.737, 11.626], [7.589, 0.139, 14.746], [8.781, 1.755, 13.012], [6.968, 8.6, 13.941], [8.405, 2.457, 16.748], [3.736, 10.18, 14.27], [10.407, 10.416, 14.258], [4.923, 10.296, 16.528]]}, "run_times": ["melt and quench of 2 cells with the learned potential PET-MAD, 64 runs (161 atoms): 2,278 to 5,481 s each on 4 vCPUs (AMD EPYC, Intel Xeon).", "r²SCAN relaxation in VASP, 127 runs (161 atoms): 1,347 to 9,140 s each on 16 vCPUs (AMD EPYC, Intel Xeon).", "HSE06 single point in VASP, 4 runs (161 atoms): 1,898 to 2,344 s each on 16 vCPUs (AMD EPYC)."]}